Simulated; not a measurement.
{"fragment": "chd", "formula": "C6H8", "abbreviations": {"chd": "1,3-cyclohexadiene, C6H8"}, "face": "Ru(10-15)", "about": "Part of a network of reactions for the thermal atomic layer deposition of Ru on itself. The slab was cut from the crystal at rev-vdW-DF2's lattice (a = 2.711, c = 4.276 Å), and is 7.2 Å thick, with its lowest 50% of atoms held. It has narrow (0001) terraces, between steps of both close-packed sorts. In rev-vdW-DF2's tests of this slab with Cl, CO and an adatom, a finer k-mesh than the energies' moved an energy of adsorption by up to 0.01 eV (0.6%), a wider cell (where the site was the same) by 0.01 eV (0.6%), and more held layers by 0.13 eV (7.0%), where the percentages are of those energies' mean size.", "method": "Plane-wave PAW DFT. rev-vdW-DF2 made the structures and vibrations, from starts that learned potentials proposed, and r²SCAN+rVV10, optB88-vdW and RPBE are single points on those structures. optB88-vdW is close kin to rev-vdW-DF2, so their agreement shows little, and RPBE has no dispersion, so it binds large fragments too weakly. A star marks what is adsorbed. Each fragment is alone in its cell on a clean face, where a film that grows is crowded and rough. Energies are electronic, with no zero-point energy unless they say so. The slab is Ru80, with its lowest 40 atoms held, in a cell of 1.35 nm² by 25 Å, with a dipole correction. Its k-mesh is 2×2 shifted for structures and 3×3 for energies, which are extrapolated from a Gaussian smearing of 0.2 eV. Each energy had a search for lower electronic states. rev-vdW-DF2's also tested for a magnet, and the other methods have spin only where it found one. Free molecules and solids were relaxed in rev-vdW-DF2 too, in cells and meshes of their own, and each method has one cutoff for them and the slab. Atoms count as bonded within 1.22 times the sum of their covalent radii plus 0.1 Å, and hollows of different stacking aren't told apart. Wavenumbers are with the slab held still, so by the reduced mass the stretch of a bond to one of its atoms is too low, by up to about half where that atom is much the lighter.", "search": "The learned potential PET-MAD relaxed 112 starts, which were made by docking it at random sites. It then tried 96 changes to the lowest. Another learned potential relaxed 144 more starts. DFT relaxed 5 of the proposed structures.", "known_errors": ["Against 9 binding energies of H, O and small molecules on Ru, Rh and Ir, derived from measurements, the mean absolute error was 0.33 eV (29% of the mean size) in rev-vdW-DF2, 0.49 (43%) in r²SCAN+rVV10, 0.33 (29%) in optB88-vdW and 0.29 (25%) in RPBE. In rev-vdW-DF2, all of them were too strong. RPBE's error is mostly that of NH₃ and two alkanes, which it binds too weakly or not at all. In rev-vdW-DF2, 7 differences between them of over 0.2 eV (0.61 on average) were 25% off, and 100% had the right sign. So rev-vdW-DF2 missed our pass mark (0.2 eV and 25%, with differences under 50% off and 85% right in sign). Trends between faces are barely tested. No measured case had a halogen, a precursor or a large ligand, or was on Mo or a compound.", "A random 75 early fragments were searched again, about three times as hard and from another seed. In rev-vdW-DF2 that found a state over 0.1 eV lower (3% of a mean formation energy) in 6 of them, by at most 0.8 eV. The larger ones among them had had about 50 to 65 starts on PET-MAD, where later ones have 112."], "first_starts_that_became_something_else_on_PET-MAD": {"cyclo[CCHCH2CH2CHCH]* + H*": 8, "cyclo[CH(CH)CH2CH2CHCH]*": 2, "cyclo[CCH2CH2CHCHCH]* + H*": 2}, "adsorption_energy_eV": {"reaction": "chd(g) → chd*", "rev-vdW-DF2": -3.05, "r²SCAN+rVV10": -3.44, "optB88-vdW": -2.97, "RPBE": -1.6, "range": "1.84 eV, 67% of their mean size (0.47 eV without RPBE)", "signs": "agree"}, "formation_energy_eV": {"reaction": "6 CH4(g) → chd* + 8 H2(g)", "rev-vdW-DF2": 3.5, "r²SCAN+rVV10": 3.96, "optB88-vdW": 3.54, "RPBE": 5.66, "range": "2.16 eV, 52% of their mean size (0.46 eV without RPBE)", "signs": "agree"}, "desorption": {"about": "Whole, by detailed balance with an ideal gas, assuming that every collision sticks with no barrier, on 15 sites a nm². It may react sooner. The adsorbate's atoms vibrate harmonically on a rigid slab, with imaginary modes and those under 50 cm⁻¹ raised to that, which understates the entropy of what is loosely bound.", "°C": [200, 300, 400], "rev-vdW-DF2_zero_point_change_on_adsorbing_eV": -0.02, "free_energy_of_adsorption_at_10_Pa_eV": {"rev-vdW-DF2": [-1.73, -1.45, -1.18], "r²SCAN+rVV10": [-2.12, -1.84, -1.57], "optB88-vdW": [-1.65, -1.37, -1.1], "RPBE": [-0.28, -0.01, 0.26]}, "log10_rate_constant_per_s": {"rev-vdW-DF2": [-14.5, -8.9, -5.0], "r²SCAN+rVV10": [-18.6, -12.3, -7.9], "optB88-vdW": [-13.6, -8.1, -4.4], "RPBE": [0.9, 3.8, 5.8], "range": [19.5, 16.1, 13.7], "range_without_RPBE": [5.0, 4.2, 3.5]}}, "in_rev-vdW-DF2": {"bonded": "C to 1 Ru (×4)", "bonds_to_the_slab_Å": {"C1–Ru(s)": [2.24], "C3–Ru(s)": [2.21], "C5–Ru(s)": [2.2], "C13–Ru(s)": [2.19]}, "own_bonds_Å": {"C1–C3": 1.45, "C3–C5": 1.43, "C5–C7": 1.52, "C7–C10": 1.53, "C1–C13": 1.43, "C10–C13": 1.51}, "bader_charge_e": -0.26, "bader_charges_e": {"C1": -0.11, "C3": -0.12, "C5": -0.13, "C7": 0.04, "C10": 0.06, "C13": -0.13}, "work_function_eV": {"clean": 4.87, "with_it": 4.37}, "d_band_centre_of_the_bonded_atoms_when_clean_eV": -1.32, "largest_move_of_a_slab_atom_Å": 0.05, "wavenumbers_cm-1": "57 65 98 200 230 323 356 395 503 520 553 699 742 771 807 839 864 877 923 968 974 1050 1095 1108 1127 1197 1243 1294 1320 1356 1386 1398 1419 1434 2502 2879 2936 2960 2984 3038 3051 3063", "poses_and_their_eV_above_it_on_the_structures_mesh": [["C to 1 Ru (×4)", 0.0], ["C to 1 Ru (×4)", 0.08], ["C to 1 Ru (×4)", 0.44]], "structure_Å": "C1 0.00 0.00 1.88; H2 -1.07 0.24 1.94; C3 0.39 -1.40 1.96; H4 -0.38 -2.13 2.21; C5 1.76 -1.77 1.96; H6 2.01 -2.77 2.33; C7 2.85 -0.72 2.10; H8 3.65 -1.09 2.77; H9 3.42 -0.55 1.14; C10 2.34 0.64 2.60; H11 3.08 1.42 2.39; H12 2.23 0.59 3.70; C13 0.99 1.02 2.04; H14 0.62 2.01 2.34; Ru(s) 0.67 0.77 -0.11; Ru(s) 0.99 -1.92 -0.10"}, "run_times": ["a search for a fragment's poses with the learned potential PET-MAD (94 atoms): 753 s on 16 vCPUs (AMD EPYC).", "relaxations with a learned potential, and not DFT (94 atoms): 29 s on one shared H100.", "rev-vdW-DF2 relaxation of a slab, 6 runs (80 to 94 atoms): 45 to 1,056 s each on 16 vCPUs (AMD EPYC, Intel Xeon).", "rev-vdW-DF2 single point on a slab, with a search for lower electronic states, 3 runs (80 to 94 atoms): 31 to 608 s each on 16 vCPUs (AMD EPYC, Intel Xeon).", "r²SCAN+rVV10 single point on a slab, with a search for lower electronic states, 2 runs (80 to 94 atoms): 170 to 472 s each on 16 vCPUs (AMD EPYC, Intel Xeon).", "optB88-vdW single point on a slab, with a search for lower electronic states, 2 runs (80 to 94 atoms): 45 to 170 s each on 16 vCPUs (AMD EPYC, Intel Xeon).", "RPBE single point on a slab, with a search for lower electronic states, 2 runs (80 to 94 atoms): 39 to 61 s each on 16 vCPUs (AMD EPYC).", "rev-vdW-DF2 force constants of an adsorbate by finite differences in the DFT code, 3 runs (94 atoms): 545 to 1,239 s each on 16 vCPUs (AMD EPYC, Intel Xeon)."]}